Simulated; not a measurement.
{"formula": "Zn(NO3)2", "space_group": "Pa-3", "property": "elastic stiffness", "method": {"name": "r²SCAN, from the stresses under strains of about 1% with the atoms relaxed, at 0 K", "program": "dft", "known_error": "In our tests of r²SCAN on semiconductors and insulators without moments, the bulk modulus was typically 6% from the measured one (167 crystals), and the shear modulus 4%, mostly too high (57)."}, "notes": ["The constants are the independent ones, in Voigt's notation.", "The first three moduli are a polycrystal's, as Hill's means of Reuss's and Voigt's bounds, and they give the sound speeds and the Debye temperature. The hydrostatic bulk modulus is a single crystal's, in the limit of zero pressure. The minimum conductivity is Cahill's estimate of what vibrations alone would carry in the same solid fully disordered, at high temperature, and isn't the crystal's.", "An elastically stable crystal can still have unstable vibrations.", "The remaining notes are on the crystal's structure and ground state.", "The gap in r²SCAN is typically 20 to 30% too narrow, by our tests."], "caution": "Some of these results are doubtful; see the notes after them.", "structure": {"cell": {"a": 7.483}, "sites": [["Zn", "4a", 0, 0, 0], ["N", "8c", 0.3232, 0.3232, 0.3232], ["O", "24d", 0.0561, 0.7081, 0.3173]], "relaxed_in": "r²SCAN", "starting_structure": "a calculated one from the Materials Project"}, "values": {"bulk_modulus_GPa": 49.6, "shear_modulus_GPa": 13.5, "young_modulus_GPa": 37.2, "poisson_ratio": 0.38, "elastically_stable": true, "elastic_constants_GPa": {"C11": 57.8, "C12": 45.5, "C44": 22.7}, "density_g_per_cm3": 3.0, "hydrostatic_bulk_modulus_GPa": 49.6, "bulk_modulus_bounds_GPa": [49.6, 49.6], "shear_modulus_bounds_GPa": [11.0, 16.1], "universal_anisotropy_index": 2.3, "bulk_over_shear_modulus": 3.67, "young_moduli_along_x_y_z_GPa": [17.7, 17.7, 17.7], "linear_compressibilities_along_x_y_z_per_TPa": [6.72, 6.72, 6.72], "longitudinal_sound_speed_km_per_s": 4.75, "transverse_sound_speed_km_per_s": 2.12, "mean_sound_speed_km_per_s": 2.39, "debye_temperature_K": 314, "minimum_lattice_thermal_conductivity_W_per_m_K": 0.97}, "ground_state": {"method": "r²SCAN", "program": "dft", "energy_above_hull_meV_per_atom": 6, "magnetic_order": "none"}, "notes_on_the_results": {"notes": ["The crystal is so anisotropic that its polycrystal's shear modulus, and what follows from that, is only a rough guide.", "The remaining notes are on the crystal's structure and ground state.", "The crystal lies 6 meV per atom above another structure of this formula, one built by analogy with a form of CoN₂O₆, in space group R-3."]}, "run_times": {"this_property": ["r²SCAN relaxation in a fixed cell for the elastic constants, 3 runs (36 atoms, 54 k-points): from 12 s (4 steps) to 28 s (6 steps) on 16 vCPUs (AMD EPYC), summing to 62 s."]}}